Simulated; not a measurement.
{"formula": "SrAgP", "space_group": "P6_3/mmc", "property": "band gap under pressure", "method": {"name": "r²SCAN, from cells of slightly less and more volume with the shape and atoms relaxed, at 0 K", "program": "dft", "known_error": "In our tests of r²SCAN on nine mostly stiff crystals without moments, the gap's dE/d ln V was on average 1.0 eV from the measured one and its dE/dP 7 meV per GPa, though a soft crystal's error per GPa can be many times that."}, "caution": "Some of these results are doubtful; see the notes after them.", "values": {"gap_slope_with_pressure_meV_per_GPa": null, "gap_slope_with_log_volume_eV": null, "least_direct_gap_slope_with_log_volume_eV": -3.69, "hydrostatic_bulk_modulus_GPa": 58.9}, "structure": {"cell": {"a": 4.407, "c": 8.318}, "sites": [["Sr", "2a", 0, 0, 0], ["Ag", "2c", "1/3", "2/3", 0.25], ["P", "2d", "1/3", "2/3", 0.75]], "relaxed_in": "r²SCAN", "starting_structure": "a measured one from the Crystallography Open Database"}, "ground_state": {"method": "r²SCAN", "program": "dft", "energy_above_hull_meV_per_atom": 0, "band_gap_eV": 0.59, "magnetic_order": "none"}, "notes_on_the_results": {"notes": ["With 2% less and more volume (steps of 0.02 in ln V), and the shape and atoms relaxed, the pressure changes by +1.23 and −1.13 GPa, which is a bulk modulus of 58.9 GPa. Each 1% of volume changes a by 0.23% and c by 0.54%.", "The r²SCAN gap changes by +19 meV when squeezed and by −74 meV when stretched. Those make no single slope, as the bottom of the conduction bands moves to another k-point when squeezed. The squeezed side alone gives a dE/d ln V of −0.96 eV and the stretched side −3.72, and neither counts as a result.", "The least direct gap changes by +73 meV when squeezed and by −74 meV when stretched, so its dE/d ln V is −3.69 eV and its dE/dP is 62.7 meV per GPa.", "The remaining notes are on the crystal's structure and ground state.", "At its size, the gap in r²SCAN is typically 20 to 40% too narrow, by our tests, and can be under half the real one."]}, "run_times": {"this_property": ["r²SCAN relaxation in a fixed cell, 5 runs (6 atoms, 405 k-points, 1 step): 5 to 6 s each on 4 vCPUs (AMD EPYC), summing to 26 s.", "r²SCAN single point with band energies, 3 runs (6 atoms, 196 k-points): from 3 s (bands at 40 k-points) to 3 s (bands at 39 k-points) on 4 vCPUs (AMD EPYC), summing to 9 s.", "Together these used 2.3 vCPU-minutes."]}}